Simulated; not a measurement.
{"formula": "TlMo2O2Cl7", "space_group": "Pmmn", "property": "electric field gradients and quadrupole couplings", "method": {"name": "r²SCAN+U+rVV10 (U = 2.7 eV on Mo)", "program": "dft", "known_error": "In our tests on 74 crystals, none a known magnet or with a U, 83 quadrupole couplings lay typically 10% from the measured ones, but small ones can be far off, and in four salts with nearly degenerate d orbitals Fe's Mössbauer splittings were mostly 1.6 to 3 times too large."}, "notes": ["The gradients are for atoms at rest. Vzz is the tensor's principal value of largest size. A coupling is the size of eQVzz/h, for the isotope's tabulated quadrupole moment Q (Stone, IAEA, INDC(NDS)-0833, 2021). A site's number counts its element's sites in the structure's order.", "Spin–orbit coupling is left out, which can move the gradients at and beside Tl. In our tests it moved some heavy elements' by next to nothing, and Bi's in Bi₂Se₃ by over half.", "We haven't compared a gradient at Tl with measurement, so the known error doesn't cover it.", "The gradients are those of the magnetic state, whose order, uneven filling of the orbitals or slight distortion can give a site a gradient or an asymmetry that the structure's symmetry forbids. Where it makes a site's atoms differ, the largest is given. An NQR line leaves out the hyperfine field of that order, which would split it.", "The remaining notes are on the crystal's structure and ground state.", "r²SCAN+U+rVV10 can choose the wrong magnetic order, or give one to a crystal that really has none.", "A U can give moments to a compound with one d electron that really has none, as it does the metal SrVO₃, and VO₂, whose ions really pair."], "caution": "The crystal's structure or ground state is in some doubt; see the notes after the results.", "structure": {"origin_choice": 2, "cell": {"a": 6.894, "b": 9.517, "c": 8.813}, "sites": [["Tl", "2a", 0.25, 0.25, 0.0502], ["Mo", "4e", 0.25, 0.5659, 0.6777], ["O", "4e", 0.25, 0.0075, 0.5076], ["Cl", "2b", 0.25, 0.75, 0.9076], ["Cl", "4f", 0.5097, 0.25, 0.3996], ["Cl", "8g", 0.0085, 0.0559, 0.8061]], "relaxed_in": "r²SCAN+U+rVV10 (U = 2.7 eV on Mo)", "starting_structure": "a calculated one from the Materials Project"}, "values": {"sites": {"Tl": {"Vzz_1e21_V_per_m2": 1.76, "asymmetry": 0.09}, "Mo": {"Vzz_1e21_V_per_m2": 4.11, "asymmetry": 0.47, "isotope": "95Mo", "quadrupole_coupling_size_MHz": 2.19, "highest_NQR_line_MHz": 0.63}, "O": {"Vzz_1e21_V_per_m2": -4.54, "asymmetry": 0.06, "isotope": "17O", "quadrupole_coupling_size_MHz": 2.81, "highest_NQR_line_MHz": 0.842}, "Cl1": {"Vzz_1e21_V_per_m2": -5.92, "asymmetry": 0.51, "Vzz_axis": "along a", "isotope": "35Cl", "quadrupole_coupling_size_MHz": 11.7, "highest_NQR_line_MHz": 6.09}, "Cl2": {"Vzz_1e21_V_per_m2": -12.8, "asymmetry": 0.16, "Vzz_axis": "at 89° to its shortest bond (to Mo)", "isotope": "35Cl", "quadrupole_coupling_size_MHz": 25.3, "highest_NQR_line_MHz": 12.7}, "Cl3": {"Vzz_1e21_V_per_m2": 13.3, "asymmetry": 0.09, "Vzz_axis": "towards a neighbouring Mo", "isotope": "35Cl", "quadrupole_coupling_size_MHz": 26.3, "highest_NQR_line_MHz": 13.1}}}, "ground_state": {"method": "r²SCAN+U+rVV10", "program": "dft", "energy_above_hull_meV_per_atom": 34, "magnetic_order": "antiferromagnetic"}, "notes_on_the_results": {"notes": ["By Löwdin's projections, Cl1's p orbital along the axis of Vzz holds 1.87 electrons, and the two across it 1.81 each on average; Cl2's p orbital along the axis of Vzz holds 1.91 electrons, and the two across it 1.72 each on average; Cl3's p orbital along the axis of Vzz holds 1.63 electrons, and the two across it 1.86 each on average. These counts move charge from anions to cations, so they compare only between sites with like neighbours, and to about 0.03 electron. In our tests such counts followed large changes of a gradient, but not always those of about 10%.", "The remaining notes are on the crystal's structure and ground state.", "The electrons with a U may settle in several states, and this is the lowest that a search found in this cell.", "The gap in r²SCAN+U+rVV10 may be too narrow, but a U on Mo or W can also open a gap in a crystal that is really a metal."]}, "run_times": {"this_property": ["r²SCAN+U+rVV10 single point with electric field gradients (48 atoms, 36 k-points, spin-polarised): 95 s on 16 vCPUs (AMD EPYC).", "r²SCAN+U+rVV10 single point (48 atoms, 36 k-points, spin-polarised): 2.1 min on 16 vCPUs (AMD EPYC).", "Together these used 60 vCPU-minutes."]}}